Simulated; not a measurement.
{"formula": "MgZnAl6", "space_group": "Amm2", "property": "orbital make-up of the electronic states", "method": {"name": "r²SCAN, with Löwdin's projections of the states", "program": "our DFT code", "known_error": "In our tests on 61 crystals, our DFT code and VASP agreed within 0.05 eV on a centre and 1 point on a share nine times in ten, but another choice of orbitals often changes a share by 10 to 60% of itself, and typically moves a centre by 0.1 eV, or by 0.3 for an early metal's d and 0.7 for a metal's p."}, "notes": ["Our DFT code projects the states on free atoms' orbitals, made orthogonal by Löwdin's method, and our own script averages over energy, so counts and shares are approximate.", "A shell's centre is the mean energy of the middle 80% of its filled states, over all its element's atoms, and its marks are the means around their 10% and 90% points. Its count includes its share of the bonds, so a formally empty shell has one too.", "In our tests against measurement (in arXiv:1505.05245 and arXiv:2007.11150), r²SCAN put the d states of Zn and Cd 1.6 to 3.2 eV too high.", "Energies are from the Fermi level, and states are counted down to −17 eV. A shell may have gaps between its marks, so its centre is a mean and needn't be a level. Weight in a distant band can pull a mark far out, and the centre too.", "Densities of states are of both spins, and are converged to about 5%, except beside narrow peaks and in dips. Those at the Fermi level are averaged over about 0.1 eV, so beside a steep edge they take in its tail.", "The rest of the states lies in shells that aren't named, such as most elements' outer s, or in no orbital, as between the atoms. Most metals' empty p shells aren't projected on, so their neighbours' counts and shares take in part of that weight."], "structure": {"cell": {"a": 3.996, "b": 8.161, "c": 8.08}, "sites": [["Mg", "2a", 0, 0, 0], ["Zn", "2b", 0.5, 0, 0.2478], ["Al", "2a", 0, 0, 0.49], ["Al", "2b", 0.5, 0, 0.7402], ["Al", "4d", 0, 0.2476, 0.745], ["Al", "4e", 0.5, 0.2441, 0.4936]], "relaxed_in": "r²SCAN", "starting_structure": "a calculated one from the Alexandria database"}, "values": {"filled_shells": {"Zn 3d": {"electrons_per_atom": 9.9, "centre_eV": -7.82, "lower_mark_eV": -8.0, "upper_mark_eV": -7.5}, "Al 3p": {"electrons_per_atom": 2.3, "centre_eV": -4.2, "lower_mark_eV": -8.5, "upper_mark_eV": -0.8}}, "states_at_the_fermi_level_per_eV_per_atom": 0.36, "mean_states_per_eV_per_atom_in_ranges_from_the_fermi_level": {"−1.5 to 0 eV": 0.35, "−0.3 to 0 eV": 0.38, "0 to 0.3 eV": 0.35, "0 to 1.5 eV": 0.37}, "shares_at_the_fermi_level_percent": {"Al 3p": 60, "Zn 3d": 1, "the rest": 39}, "states_at_the_fermi_level_per_eV_per_atom_of_its_element": {"Zn 3d": 0.016, "Al 3p": 0.29}}, "ground_state": {"method": "r²SCAN", "program": "our DFT code", "energy_above_hull_meV_per_atom": 57, "magnetic_order": "none"}, "notes_on_the_results": {"notes": ["Within 1.5 eV of the Fermi level the density of states, per eV and atom and averaged over about 0.1 eV, is highest (0.39) at the upper end of that range. Within 1.5 eV of the Fermi level it is lowest (0.31) at −1.25 eV."]}, "run_times": {"this_property": ["Our DFT code, r²SCAN single point with density of states (8 atoms, 324 k-points, 2,448-point k-mesh for the density of states): 17 s on 16 vCPUs (AMD EPYC)."]}}